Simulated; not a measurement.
{"material": "Pt(111) on Mg-ended KMgF₃(001) (cubic perovskite structure)", "family": "metal films on oxides and halides", "design": {"metal": "Pt(111)", "substrate": "KMgF3(001):Mg"}, "interface": "Pt(111) on Mg-ended KMgF₃(001) (cubic perovskite structure)", "metal_structure": "fcc", "model": "A clean film on a clean face, at 0 K. It is strained to a common cell with at least six of its atoms to a layer, and never to a smaller one or a multiple of that, even where the two lattices match, so it usually meets the face at many different sites. The work of adhesion is the work to part them, or twice the metal's surface energy if that is less. The contact angle follows from it by the Young–Dupré equation.", "method": "r²SCAN+rVV10 with PAW at 450 eV, in the DFT code. The learned potential PET-MAD searched for the face's reconstruction and the film's placing, and DFT relaxed the lowest that it found, with the ceramic's lower half held and the film's outer layers rigid. There is no dipole correction. Each material's crystal and surface energy, and an insulator's band edges, were calculated once beforehand, and aren't among this design's timed runs.", "check_against_measurements": {"summary": "The work of adhesion was compared with published wetting, mostly read at second hand (Harding 1970, Ogino 1973, Li 1992, Gladkikh 2015, and others). Nearly all is of liquid drops, whose works were divided by 0.78, the median ratio of the liquids' measured tensions to the calculated surface energies. On 46 pairs, changes were 0.73 J/m² off, against 0.84 for predicting none, but changes of substrate alone were no better than predicting none, and Fe, Co and Ni on silica came out about 1 J/m² too low. So the least change is supported only for a change of metal. A single contact angle, fitted to all pairs, does better, at 0.60. Pairs that reacted in the laboratory were left out, though some are allowed here, such as Ti on MgO. The angle was not scored, and the height and the barrier are unchecked. Three pairs that were found later, on Y₂O₃ and BaTiO₃, were missed by 0.4 to 0.6 J/m², and leave those figures nearly as they are. Only 16 of the listed crystals were compared, so the rest are unchecked, as are films of Sb, Bi and compounds.", "properties": {"work of adhesion": {"bar": "missed, with an error in a change of 0.73 J/m² where at most 0.45 was allowed, and 73% of signs right where 80% were needed", "least_change_taken_as_resolved": "0.8 J/m²"}}, "failed": {"a work of adhesion's change between two substrates": "an error in a change of 0.68 J/m², against a bar of 0.45 and 0.60 for predicting no change"}}, "warnings": ["This face's ending names its highest atoms, or an ionic crystal's highest cation, which needn't make up its whole outer plane."], "work_of_adhesion_J_per_m2": 0.58, "work_to_part_J_per_m2": 0.58, "work_to_part_before_sides_relax_J_per_m2": 0.59, "work_to_part_by_PET_MAD_J_per_m2": 0.3, "given_back_as_sides_relax_J_per_m2": {"film": 0.0, "ceramic": 0.01}, "contact_angle_degrees": 137, "metal_surface_energy_J_per_m2": 2.1, "ceramic_surface_energy_mean_of_both_faces_J_per_m2": 0.71, "first_layer_above_highest_ceramic_atom_angstrom": 2.77, "first_layer_to_nearest_ceramic_atom": {"Pt–K": {"least_angstrom": 4.88, "mean_angstrom": 5.1, "film_atoms": 12, "film_atoms_near_the_least": 8, "near_means_within_angstrom": 0.35}, "Pt–F": {"least_angstrom": 2.82, "mean_angstrom": 3.02, "film_atoms": 12, "film_atoms_near_the_least": 9, "near_means_within_angstrom": 0.35}, "Pt–Mg": {"least_angstrom": 3.01, "mean_angstrom": 3.33, "film_atoms": 12, "film_atoms_near_the_least": 7, "near_means_within_angstrom": 0.35}}, "in_the_top_angstrom_of_a_cell_of_the_bare_face": "2 F and 1 Mg", "area_angstrom2": 78.5, "film_principal_strains": [0.0093, -0.0288], "angle_as_laid_between_film_shortest_in_plane_bond_and_face_shortest_repeat_degrees": 14.0, "k_mesh": [5, 2, 1], "electron_barrier_with_HSE06_edges_eV": 5.66, "ceramic_HSE06_gap_on_its_mesh_eV": 9.72, "barrier_range_over_the_middle_atoms_eV": 0.09, "barrier_definition": "The bulk's HSE06 conduction edge, lined up on the electrostatic potential at the slab's middle atoms, less the slab's r²SCAN+rVV10 Fermi level. The range is the span of those atoms' line-ups. That span is between single sites of a thin, relaxed slab, and isn't the mean's error. In 173 test designs the innermost atoms alone moved the mean by at most about 0.25 eV.", "bulk_HSE06_and_r2SCAN_edges_seconds_on_16_CPUs": 21, "crystals": ["KMgF₃ is indexed in Pm-3m, with a = 3.962 Å, as DFT relaxed it. It started from the Crystallography Open Database's entry 9006966, which PET-MAD relaxed first."], "structure_relaxed_by_PET_MAD": {"cell_angstrom": [[3.962, 3.962, 0.0], [-11.886, 7.924, 0.0], [0.0, 0.0, 30.683]], "elements": ["K", "K", "K", "K", "K", "F", "F", "F", "F", "F", "Mg", "Mg", "Mg", "Mg", "Mg", "F", "F", "F", "F", "F", "F", "F", "F", "F", "F", "K", "K", "K", "K", "K", "F", "F", "F", "F", "F", "Mg", "Mg", "Mg", "Mg", "Mg", "F", "F", "F", "F", "F", "F", "F", "F", "F", "F", "K", "K", "K", "K", "K", "F", "F", "F", "F", "F", "Mg", "Mg", "Mg", "Mg", "Mg", "F", "F", "F", "F", "F", "F", "F", "F", "F", "F", "Pt", "Pt", "Pt", "Pt", "Pt", "Pt", "Pt", "Pt", "Pt", "Pt", "Pt", "Pt", "Pt", "Pt", "Pt", "Pt", "Pt", "Pt", "Pt", "Pt", "Pt", "Pt", "Pt", "Pt", "Pt", "Pt", "Pt", "Pt", "Pt", "Pt", "Pt", "Pt", "Pt", "Pt", "Pt", "Pt", "Pt", "Pt", "Pt", "Pt", "Pt", "Pt", "Pt", "Pt", "Pt", "Pt", "Pt", "Pt"], "positions_angstrom": [[-7.924, 7.924, 5.567], [-3.962, 3.962, 5.567], [-3.962, 7.924, 5.567], [-11.886, 7.924, 5.567], [0.0, 3.962, 5.567], [-5.943, 9.905, 5.5], [-1.981, 5.943, 5.5], [-5.943, 5.943, 5.5], [1.981, 1.981, 5.5], [-1.981, 1.981, 5.5], [-5.943, 9.906, 7.466], [-1.981, 5.943, 7.466], [-5.943, 5.943, 7.466], [1.981, 1.981, 7.466], [-1.981, 1.981, 7.466], [-7.924, 9.905, 7.494], [-3.962, 5.943, 7.494], [-7.924, 5.943, 7.494], [0.0, 1.981, 7.494], [0.0, 5.943, 7.494], [-5.943, 7.924, 7.494], [-1.981, 3.962, 7.494], [-5.943, 3.962, 7.494], [-9.905, 7.924, 7.494], [1.981, 3.962, 7.494], [-7.924, 7.924, 9.465], [-3.962, 3.962, 9.465], [-3.962, 7.924, 9.465], [0.0, 0.0, 9.465], [0.0, 3.962, 9.465], [-5.943, 9.905, 9.465], [-1.981, 5.943, 9.465], [-5.943, 5.943, 9.465], [1.981, 1.981, 9.465], [-1.981, 1.981, 9.465], [-5.942, 9.907, 11.462], [-1.981, 5.944, 11.46], [-5.94, 5.944, 11.462], [1.984, 1.98, 11.46], [-1.979, 1.982, 11.459], [-7.922, 9.905, 11.451], [-3.962, 5.944, 11.448], [-7.922, 5.943, 11.458], [0.003, 1.98, 11.45], [-0.0, 5.943, 11.455], [-5.943, 7.925, 11.459], [-1.981, 3.964, 11.451], [-5.943, 3.963, 11.454], [-9.904, 7.923, 11.449], [1.981, 3.961, 11.457], [-7.92, 7.923, 13.489], [-3.958, 3.959, 13.491], [-3.958, 7.924, 13.49], [0.002, -0.0, 13.489], [0.002, 3.96, 13.489], [-5.946, 9.917, 13.452], [-1.997, 5.948, 13.45], [-5.929, 5.942, 13.452], [1.99, 1.963, 13.449], [-1.972, 1.99, 13.441], [-5.937, 9.904, 15.418], [-1.973, 5.945, 15.41], [-5.942, 5.944, 15.417], [1.988, 1.985, 15.409], [-1.979, 1.976, 15.4], [-7.915, 9.939, 15.465], [-3.956, 5.981, 15.494], [-7.924, 5.904, 15.44], [0.004, 1.957, 15.452], [0.002, 5.934, 15.424], [-5.98, 7.921, 15.447], [-1.991, 3.961, 15.457], [-5.913, 3.966, 15.459], [-9.856, 7.928, 15.492], [1.97, 3.958, 15.421], [-4.586, 9.333, 18.274], [-11.848, 18.572, 18.276], [-7.238, 9.988, 18.281], [-2.606, 11.312, 18.274], [-13.834, 16.587, 18.283], [-10.531, 13.295, 18.316], [-5.91, 14.62, 18.312], [-5.256, 11.971, 18.27], [-13.17, 13.952, 18.317], [-8.546, 15.279, 18.3], [-7.893, 12.637, 18.294], [-11.192, 15.93, 18.302], [-4.149, 10.878, 20.61], [-15.379, 16.152, 20.618], [-6.792, 11.533, 20.618], [-6.13, 8.899, 20.611], [-13.399, 18.137, 20.612], [-10.093, 14.837, 20.634], [-9.43, 12.197, 20.642], [-4.813, 13.512, 20.628], [-12.732, 15.5, 20.636], [-12.075, 12.853, 20.647], [-7.452, 14.177, 20.632], [-10.755, 17.48, 20.629], [-3.707, 12.42, 22.916], [-3.046, 9.779, 22.916], [-6.348, 13.08, 22.916], [-5.688, 10.439, 22.916], [-5.028, 7.798, 22.916], [-9.65, 16.382, 22.916], [-8.99, 13.741, 22.916], [-8.329, 11.1, 22.916], [-12.291, 17.043, 22.916], [-11.631, 14.401, 22.916], [-10.971, 11.76, 22.916], [-14.272, 15.062, 22.916], [-4.587, 9.338, 25.183], [-11.851, 18.584, 25.183], [-7.229, 9.999, 25.183], [-2.606, 11.32, 25.183], [-13.832, 16.602, 25.183], [-10.53, 13.301, 25.183], [-5.908, 14.621, 25.183], [-5.248, 11.98, 25.183], [-13.172, 13.961, 25.183], [-8.549, 15.282, 25.183], [-7.889, 12.64, 25.183], [-11.191, 15.942, 25.183]]}, "structure_relaxed_by_DFT": {"cell_angstrom": [[3.962, 3.962, 0.0], [-11.886, 7.924, 0.0], [0.0, 0.0, 30.683]], "elements": ["K", "K", "K", "K", "K", "F", "F", "F", "F", "F", "Mg", "Mg", "Mg", "Mg", "Mg", "F", "F", "F", "F", "F", "F", "F", "F", "F", "F", "K", "K", "K", "K", "K", "F", "F", "F", "F", "F", "Mg", "Mg", "Mg", "Mg", "Mg", "F", "F", "F", "F", "F", "F", "F", "F", "F", "F", "K", "K", "K", "K", "K", "F", "F", "F", "F", "F", "Mg", "Mg", "Mg", "Mg", "Mg", "F", "F", "F", "F", "F", "F", "F", "F", "F", "F", "Pt", "Pt", "Pt", "Pt", "Pt", "Pt", "Pt", "Pt", "Pt", "Pt", "Pt", "Pt", "Pt", "Pt", "Pt", "Pt", "Pt", "Pt", "Pt", "Pt", "Pt", "Pt", "Pt", "Pt", "Pt", "Pt", "Pt", "Pt", "Pt", "Pt", "Pt", "Pt", "Pt", "Pt", "Pt", "Pt", "Pt", "Pt", "Pt", "Pt", "Pt", "Pt", "Pt", "Pt", "Pt", "Pt", "Pt", "Pt"], "positions_angstrom": [[-7.924, 7.924, 5.567], [-3.962, 3.962, 5.567], [-3.962, 7.924, 5.567], [-11.886, 7.924, 5.567], [0.0, 3.962, 5.567], [-5.943, 9.905, 5.5], [-1.981, 5.943, 5.5], [-5.943, 5.943, 5.5], [1.981, 1.981, 5.5], [-1.981, 1.981, 5.5], [-5.943, 9.906, 7.466], [-1.981, 5.943, 7.466], [-5.943, 5.943, 7.466], [1.981, 1.981, 7.466], [-1.981, 1.981, 7.466], [-7.924, 9.905, 7.494], [-3.962, 5.943, 7.494], [-7.924, 5.943, 7.494], [0.0, 1.981, 7.494], [0.0, 5.943, 7.494], [-5.943, 7.924, 7.494], [-1.981, 3.962, 7.494], [-5.943, 3.962, 7.494], [-9.905, 7.924, 7.494], [1.981, 3.962, 7.494], [-7.924, 7.924, 9.465], [-3.962, 3.962, 9.465], [-3.962, 7.924, 9.465], [0.0, 0.0, 9.465], [0.0, 3.962, 9.465], [-5.943, 9.905, 9.465], [-1.981, 5.943, 9.465], [-5.943, 5.943, 9.465], [1.981, 1.981, 9.465], [-1.981, 1.981, 9.465], [-5.942, 9.907, 11.442], [-1.983, 5.944, 11.441], [-5.942, 5.944, 11.442], [1.983, 1.979, 11.442], [-1.979, 1.982, 11.439], [-7.922, 9.905, 11.472], [-3.964, 5.946, 11.465], [-7.923, 5.944, 11.476], [0.003, 1.98, 11.466], [-0.001, 5.944, 11.475], [-5.943, 7.926, 11.476], [-1.981, 3.964, 11.465], [-5.944, 3.964, 11.472], [-9.903, 7.923, 11.466], [1.983, 3.96, 11.475], [-7.922, 7.925, 13.458], [-3.959, 3.961, 13.457], [-3.96, 7.925, 13.458], [-0.0, 0.002, 13.458], [0.001, 3.962, 13.458], [-5.944, 9.917, 13.445], [-2.005, 5.947, 13.439], [-5.932, 5.947, 13.442], [1.989, 1.954, 13.442], [-1.967, 1.993, 13.427], [-5.939, 9.903, 15.389], [-1.973, 5.947, 15.386], [-5.945, 5.945, 15.386], [1.986, 1.988, 15.389], [-1.983, 1.977, 15.371], [-7.909, 9.936, 15.471], [-3.96, 5.995, 15.502], [-7.93, 5.902, 15.455], [0.002, 1.956, 15.458], [0.001, 5.937, 15.406], [-5.987, 7.919, 15.46], [-1.996, 3.961, 15.457], [-5.916, 3.975, 15.457], [-9.849, 7.927, 15.512], [1.975, 3.96, 15.408], [-4.598, 9.331, 18.27], [-11.861, 18.572, 18.263], [-7.254, 9.991, 18.273], [-2.618, 11.315, 18.26], [-13.845, 16.585, 18.281], [-10.55, 13.293, 18.316], [-5.927, 14.623, 18.31], [-5.267, 11.976, 18.263], [-13.183, 13.952, 18.319], [-8.562, 15.283, 18.297], [-7.915, 12.637, 18.286], [-11.207, 15.928, 18.287], [-4.146, 10.874, 20.581], [-15.379, 16.154, 20.591], [-6.787, 11.529, 20.587], [-6.126, 8.894, 20.58], [-13.399, 18.139, 20.578], [-10.093, 14.838, 20.6], [-9.424, 12.193, 20.61], [-4.807, 13.505, 20.594], [-12.733, 15.502, 20.606], [-12.074, 12.85, 20.617], [-7.451, 14.171, 20.601], [-10.759, 17.481, 20.594], [-3.704, 12.418, 22.869], [-3.044, 9.776, 22.869], [-6.346, 13.078, 22.869], [-5.685, 10.436, 22.869], [-5.025, 7.795, 22.869], [-9.647, 16.38, 22.869], [-8.987, 13.738, 22.869], [-8.327, 11.097, 22.869], [-12.289, 17.04, 22.869], [-11.628, 14.398, 22.869], [-10.968, 11.757, 22.869], [-14.27, 15.059, 22.869], [-4.585, 9.336, 25.136], [-11.849, 18.581, 25.136], [-7.226, 9.996, 25.136], [-2.604, 11.317, 25.136], [-13.83, 16.6, 25.136], [-10.528, 13.298, 25.136], [-5.905, 14.619, 25.136], [-5.245, 11.977, 25.136], [-13.169, 13.958, 25.136], [-8.547, 15.279, 25.136], [-7.886, 12.638, 25.136], [-11.188, 15.939, 25.136]]}, "run_times": ["search of a film's placings with PET-MAD (123 atoms): 47 s on 16 vCPUs (Intel Xeon).", "r²SCAN+rVV10 relaxation of a slab, 5 runs (48 to 123 atoms): 73 to 443 s each on 16 vCPUs (AMD EPYC, Intel Xeon).", "r²SCAN+rVV10 levels of a slab (123 atoms): 445 s on 16 vCPUs (Intel Xeon)."]}